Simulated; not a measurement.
{"formula": "NaCePu2S4", "space_group": "P2/m", "property": "magnetic ground state among collinear orders", "method": {"name": "r²SCAN", "program": "dft", "known_error": "On compounds of Ce, Yb and the actinides in our tests, it told rightly whether a magnet has a net moment or is an antiferromagnet in 29 of 41, and gave moments to 30 of 43 that have no magnetic order."}, "notes": ["The moments are spins alone, and a site's is that within a sphere whose radius is about 0.4 of its atom's shortest bond.", "A label such as Pu1 counts that element's sites, in the structure's order.", "The values with spin–orbit coupling rest on a further run, with no atom moved and the spins started along c. All the others leave it out. A small change in Ce's spin doesn't show that the coupling matters little.", "The polarisation is averaged over about 0.1 eV.", "r²SCAN leaves the 4f electron of trivalent Ce at the Fermi level, which can make an insulator a metal. A partly filled 4f shell has several states in r²SCAN, and a calculation can end in one that is up to 0.1 eV per atom above the lowest.", "A partly filled 5f shell has several states in r²SCAN, and a calculation can end in one that is up to 0.1 eV per atom above the lowest, with another gap and another ranking of the magnetic orders. In our tests, r²SCAN's volumes for metals with moments on plutonium ran from 6% too small to 10% too large.", "The moments on plutonium are the spins alone, without the orbital moment, which opposes the spin and is usually as large or larger. The real moments on plutonium, and their order, may be quite different, and in many such metals they vanish. With five 5f electrons plutonium's real moment is about 1 μB at most, and with six it is zero, so a larger spin here doesn't mean a larger real moment.", "The fillings of the 5f orbitals in these states weren't compared, so some of the difference between them may not be a coupling of the spins.", "DFT can miss strong correlation in the 5f bands of plutonium, so the real states at the Fermi level may be quite different.", "r²SCAN can give a metal moments that are too large, or that the real one lacks, and can choose the wrong order.", "The moment on Ce is the spin alone, without the orbital moment, which opposes the spin and is usually larger."], "caution": "Some of these results are doubtful; see the notes after them.", "structure": {"cell": {"a": 6.942, "b": 4.03, "c": 7.107, "beta": 108.98}, "sites": [["Na", "1a", 0, 0, 0], ["Ce", "1e", 0.5, 0.5, 0], ["Pu", "1f", 0, 0.5, 0.5], ["Pu", "1g", 0.5, 0, 0.5], ["S", "2m", 0.2473, 0, 0.7455], ["S", "2n", 0.2537, 0.5, 0.2558]], "relaxed_in": "r²SCAN", "starting_structure": "a calculated one from the Alexandria database"}, "values": {"magnetic_order": "ferrimagnetic", "kind_of_order_is_decided_in_this_method": false, "net_moment_μB_per_formula_unit": 1.17, "magnetisation_T": 0.073, "site_moments_μB": {"Ce": 1.03, "Pu1": [5.05, -5.02], "Pu2": [5.01, -4.98], "S1": [0.03, -0.03], "S2": [0.04, -0.04]}, "spin_polarisation_at_fermi_level_percent": 18, "with_spin_orbit": {"sizes_of_spin_moments_μB": {"Ce": 1.02, "Pu": 4.8}, "net_spin_moment_μB_per_formula_unit": 1.15}, "without_it_on_the_same_k_points": {"sizes_of_spin_moments_μB": {"Ce": 1.03, "Pu": 5.01}, "net_spin_moment_μB_per_formula_unit": 1.18}, "list_of_orders": [{"order": "the ground state's order (spins opposed in none of the Pu1–Pu2 pairs at 4.02 Å, none of the Pu1–Pu1 pairs at 4.04 Å and all at 7.09 Å)", "energy_meV_per_magnetic_atom": -11.6}, {"order": "parallel spins", "energy_meV_per_magnetic_atom": 0}, {"order": "spins opposed in half of the Pu1–Pu2 pairs at 4.02 Å, none of the Pu1–Pu1 pairs at 4.04 Å and none at 7.09 Å", "energy_meV_per_magnetic_atom": 26}, {"order": "spins opposed in all of the Pu1–Pu2 pairs at 4.02 Å, none of the Pu1–Pu1 pairs at 4.04 Å and all at 7.09 Å", "energy_meV_per_magnetic_atom": 61}]}, "ground_state": {"method": "r²SCAN", "program": "dft", "energy_above_hull_meV_per_atom": 24}, "notes_on_the_results": {"notes": ["By their coarse meshes of k-points, the list's energies can be several meV off.", "The magnetic order is undecided, since most of the net moment is that of Ce spins, alone or in chains or layers, on which the other spins' couplings largely cancel, and no order was obtained that differs only in that these alternate. The values are for the one that ends lowest. Pu spins are parallel out to 6.97 Å, and opposed in all of the Pu1–Pu1 pairs at 7.11 Å and in all of the Pu2–Pu2 pairs at 7.11 Å.", "This is the lowest state found from 15 collinear starts. The list's distances and energies, per Ce or Pu atom, are from rougher runs with fewer k-points, on the structure relaxed from parallel spins. With the two compared states relaxed and with the full k-points, this state lies 23 meV per Ce or Pu atom below parallel spins. The list leaves out further states, from +34 up."]}}